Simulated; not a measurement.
{"formula": "Sc3Cu2Zn9", "space_group": "Immm", "property": "optical response and colour of a metal", "method": {"name": "r²SCAN", "program": "dft", "known_error": "In our tests on 21 metals, its reflectance near 633 nm missed the measured one by 4 percentage points in the median, but by 19 to 28 in copper, TiN and AuAl₂, and in an earlier test by 38 in VN."}, "notes": ["The spectrum is that of independent particles, without local fields or spin–orbit coupling. The free electrons' damping isn't calculated, but taken as 0.1 eV. The transitions between bands are smeared by 0.1 eV, and their lifetimes, which would smooth peaks and dips, are left out.", "A reflectance is a flat surface's at normal incidence, and the colour is that of its mirror reflection in daylight. They and ε are means over polarisations. The film is free-standing and has that mean ε, and the sunlight is AM1.5G. The sphere is far smaller than the wavelength, and a value for a range is a mean over photon energy. The dip is the lowest clear local minimum from 390 to 750 nm, and its place is only rough.", "The lowest plasmon is taken as the first energy at which ε₁ rises through zero with an ε₂ under 2, or under 5 if that zero is sharp. The strongest peak of energy loss can lie far higher. Over 8 eV ε₁ often grazes zero, so the plasmon can be many eV wide, and another zero could have counted. Its energy hasn't been tested against measurement."], "values": {"unscreened_plasma_energy_of_free_electrons_eV": 4.68, "least_unscreened_plasma_energy_over_polarisations_eV": 4.14, "polarisation_of_plasmon_and_onset": "along a", "lowest_plasmon_eV": 13.14, "interband_onset_eV": null, "reflectance_percent": {"450 nm": 46, "550 nm": 55, "633 nm": 68, "650 nm": 69}, "permittivity_at_633_nm": {"ε1": -11, "ε2": 12}, "dip_in_reflectance": {"wavelength_nm": 390, "reflectance_percent": 43}, "interband_ε2": {"0.5 eV": 91, "0.75 eV": 51, "1 eV": 38, "1.25 eV": 36, "1.5 eV": 23, "2 eV": 11, "3 eV": 9.5, "5 eV": 8.2}, "plasmonic_quality_−ε1/ε2_at_633_nm": 0.92, "colour_CIELAB": {"L*": 80, "a*": 6, "b*": 11, "C*": 12}, "sunlight_absorbed_by_an_opaque_piece_percent": 33, "daylight_through_a_10_nm_film_percent": 38, "width_of_hyperbolic_range_eV": 0.0, "absorption_of_a_small_sphere_in_water_um2_per_um3": {"400 to 700 nm": 23, "700 to 1350 nm": 3.9}, "mean_interband_ε2_from_800_to_2500_nm": 44}, "structure": {"cell": {"a": 4.203, "b": 9.174, "c": 11.295}, "sites": [["Sc", "2a", 0, 0, 0], ["Sc", "4i", 0, 0, 0.2897], ["Cu", "4h", 0, 0.1563, 0.5], ["Zn", "2d", 0.5, 0, 0.5], ["Zn", "8l", 0, 0.2768, 0.1362], ["Zn", "8l", 0, 0.366, 0.3581]], "relaxed_in": "r²SCAN", "starting_structure": "a calculated one from the Alexandria database"}, "ground_state": {"method": "r²SCAN", "program": "dft", "energy_above_hull_meV_per_atom": 29, "magnetic_order": "none"}, "notes_on_the_results": {"notes": ["The free electrons' plasma energy is 4.68 eV (4.9 along a, 4.1 along b and 4.9 along c). The plasmon is given for light polarised along a, where the crystal conducts best. That polarisation's ε₁ first rises through zero at 2.32 eV, but with an ε₂ of 9.0 that is too damped to count as a plasmon. The lowest zero that is sharp, or has little loss, is the plasmon at 13.14 eV.", "Up to 8 eV, the mean ε₂ of the transitions between bands has a local peak of 13 at 3.7 eV. For light polarised along a, the ε₂ of the transitions between bands is already over 1 at 0.3 eV, the lowest energy that is looked at, so no onset is given. A clear window, in which it stays under 1 just above the plasmon, is looked for only where the plasmon lies under 5 eV.", "At 633 nm, by axis, ε is −6.3 + 10i along a, −13 + 15i along b and −13 + 9.7i along c. Depending on the polarisation, it reflects 59% along a, 70% along b and 75% along c, a contrast of 16 points.", "The absorption of a small sphere of it in water has no strong, clear peak between 0.5 and 5 eV, but rises to 64 μm² per μm³ by 5 eV. The sphere's plasmon needs ε₁ near −3.5 and a small ε₂.", "From 2.32 eV to 3.46 eV, ε₁ is negative for one polarisation and positive for another, and that is the widest of several such stretches. But to count as hyperbolic it has to be larger in size than ε₂ in both, and no such range is 0.05 eV wide. Within that stretch it comes nearest at 2.91 eV, where ε is 4.7 + 10i along a, −1.0 + 9.3i along b and −4.1 + 8.9i along c."]}, "run_times": {"this_property": ["r²SCAN single point with independent-particle optics (14 atoms, 288 k-points, 144-point k-mesh for the optics, 173 bands, k·p interpolation between the k-points): 2.5 min on 4 vCPUs (AMD EPYC)."]}}